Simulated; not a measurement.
{"formula": "In4SnS7", "space_group": "Pmn2_1", "property": "orbital make-up of the electronic states", "method": {"name": "r²SCAN+rVV10, with Löwdin's projections of the states", "program": "our DFT code", "known_error": "In our tests on 61 crystals, our DFT code and VASP agreed within 0.05 eV on a centre and 1 point on a share nine times in ten, but another choice of orbitals often changes a share by 10 to 60% of itself, and typically moves a centre by 0.1 eV, or by 0.3 for an early metal's d and 0.7 for a metal's p."}, "notes": ["Our DFT code projects the states on free atoms' orbitals, made orthogonal by Löwdin's method, and our own script averages over energy, so counts and shares are approximate.", "A shell's centre is the mean energy of the middle 80% of its filled states, over all its element's atoms, and its marks are the means around their 10% and 90% points. Its count includes its share of the bonds, so a formally empty shell has one too.", "Energies are from the valence-band top, and states are counted down to −17 eV. A shell may have gaps between its marks, so its centre is a mean and needn't be a level. Weight in a distant band can pull a mark far out, and the centre too.", "The shares of the highest filled and the lowest empty state are means over any states that are degenerate with them. Those within 0.3 eV can differ, since a flatter band nearby can outweigh that state.", "The rest of the states lies in shells that aren't named, such as most elements' outer s, or in no orbital, as between the atoms.", "These states are calculated without spin–orbit coupling, which would split In 5p and Sn 5p.", "The remaining notes are on the crystal's structure and ground state.", "The gap in r²SCAN+rVV10 is typically 20 to 30% too narrow, by our tests."], "caution": "The crystal's structure or ground state is in some doubt; see the notes after the results.", "values": {"filled_shells": {"In 5s": {"electrons_per_atom": 0.9, "centre_eV": -6.02, "lower_mark_eV": -12.5, "upper_mark_eV": -3.2}, "In 5p": {"electrons_per_atom": 1.5, "centre_eV": null, "lower_mark_eV": null, "upper_mark_eV": -1.3}, "Sn 5s": {"electrons_per_atom": 1.8, "centre_eV": -4.8, "lower_mark_eV": -7.9, "upper_mark_eV": -0.5}, "Sn 5p": {"electrons_per_atom": 1.5, "centre_eV": null, "lower_mark_eV": null, "upper_mark_eV": -0.4}, "S 3p": {"electrons_per_atom": 4.7, "centre_eV": -1.98, "lower_mark_eV": -4.9, "upper_mark_eV": -0.3}}, "shares_within_0.3_eV_of_the_valence_band_top_percent": {"S 3p": 89, "Sn 5s": 3, "Sn 5p": 3, "In 5p": 2, "the rest": 3}, "shares_within_0.3_eV_of_the_conduction_band_bottom_percent": {"In 5s": 32, "S 3p": 25, "Sn 5p": 18, "In 5p": 8, "the rest": 16}, "shares_of_the_highest_filled_state_percent": {"S 3p": 92, "In 5p": 3, "Sn 5p": 1, "the rest": 4}, "shares_of_the_lowest_empty_state_percent": {"In 5s": 39, "S 3p": 29, "Sn 5p": 12, "In 5p": 4, "Sn 5s": 1, "the rest": 15}}, "structure": {"cell": {"a": 16.201, "b": 6.388, "c": 6.365}, "sites": [["In", "4b", 0.1181, 0.1735, 0], ["In", "4b", 0.2484, 0.3242, 0.4711], ["Sn", "2a", 0, 0.6841, 0.6257], ["S", "2a", 0, 0.3054, 0.799], ["S", "4b", 0.1073, 0.7898, 0.9241], ["S", "4b", 0.1133, 0.2015, 0.3788], ["S", "4b", 0.2456, 0.7041, 0.3708]], "relaxed_in": "r²SCAN+rVV10", "starting_structure": "a calculated one from the Alexandria database"}, "ground_state": {"method": "r²SCAN+rVV10", "program": "our DFT code", "energy_above_hull_meV_per_atom": 107, "magnetic_order": "none"}, "notes_on_the_results": {"notes": ["Part of In 5p lies far down, among the s bands, which pull its lower mark down to −12.4 eV, and can pull its centre too, which comes out at −5.34 eV, so neither is given as a value.", "Part of Sn 5p lies far down, among the s bands, which pull its lower mark down to −10.5 eV, and can pull its centre too, which comes out at −2.79 eV, so neither is given as a value.", "The remaining notes are on the crystal's structure and ground state.", "Another structure of this formula, one built by analogy with a form of Ga₄SnS₇, in space group Pc, lies 41 meV per atom below the crystal."]}, "run_times": {"this_property": ["Our DFT code, r²SCAN+rVV10 single point with density of states (24 atoms, 48 k-points, 324-point k-mesh for the density of states): 65 s on 16 vCPUs (AMD EPYC)."]}}